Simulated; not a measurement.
{"formula": "SiC", "space_group": "R3m", "property": "surface energy and band edges", "of": {"face": "(1 0 -1 1)", "terminations": ["SiC, with SiC at 0.28 Å, SiC at 0.56 Å and Si2C2 at 0.89 Å beneath it as cut", "SiC, with SiC at 0.28 Å, SiC at 0.56 Å and Si2C2 at 0.89 Å beneath it as cut"]}, "method": {"name": "r²SCAN on a slab, with HSE06 for the band edges that are marked so", "program": "dft", "known_error": "In our tests on ten faces, ionisation energies were on average 0.4 eV off in HSE06 and 0.8 in r²SCAN, and up to 1.1 and 1.7 too low (MgO), and seven faces' affinities 0.3 and 0.4 eV off on average, and up to 0.9 and 1.2; the surface energy is untested."}, "notes": ["The band edges given are the crystal's own.", "Broken Si–C bonds may be left dangling, and a face that rebonds can have a far lower energy and other band edges.", "The surface stress is rough: in our test on one face of a metal, it went from 0.8 to 1.9 N/m with the mesh and the thickness.", "The cut isn't flat, but goes round some atoms.", "The cut breaks 12.9 Si–C (1.88 to 1.89 Å) bonds per nm², for the two new faces together.", "The slab's two sides end in the same planes, but their atoms may lie differently, so its energy and stress are their means, and any pair of numbers has one for each.", "The slab is bare and stoichiometric. A learned potential (PET-OMat) chose its cut and starting positions, from which r²SCAN relaxed it, with its middle held. A reconstruction may have been missed.", "The remaining notes are on the crystal's structure and ground state.", "The gap in r²SCAN is typically 20 to 30% too narrow, by our tests."], "caution": "Some of these results are doubtful; see the notes after them.", "values": {"mean_surface_energy_J_per_m2": 3.69, "ionisation_energy_eV": [5.88, 5.87], "electron_affinity_eV": [3.67, 3.66], "ionisation_energy_hse06_eV": [6.18, 6.19], "electron_affinity_hse06_eV": [3.45, 3.46], "work_function_eV": [4.76, 4.75], "mean_tensile_surface_stress_averaged_over_directions_N_per_m": -0.7, "outer_atoms_move_out_from_slab_middle_A": [{"C": -0.16, "Si": -0.2}, {"C": -0.15, "Si": -0.19}]}, "measured": ["Measured on SiC (6H, P63mc): electron affinity 3.8 eV.", "Measured on SiC (4H, P63mc): electron affinity 3.55 eV.", "Measured on SiC (4H, P63mc): electron affinity 3.5 eV (300 K).", "Measured on SiC (phase not stated): ionisation energy 6.46 eV (p-type; sum of electron affinity and band gap).", "Measured on SiC (phase not stated): ionisation energy 6.5 eV (approximate value).", "Measured on SiC (cubic, F-43m): ionisation energy 7 eV (photoemission threshold).", "Measured on SiC (hexagonal, P63mc): mean surface energy 3 J/m².", "Measured on SiC (phase not stated): mean surface energy 2.8 J/m² (ceramic).", "Measured on SiC (4H, P63mc): work function 4.5 eV.", "Measured on SiC (phase not stated): work function 3.5 eV (effective Richardson value, thermionic emission)."], "structure": {"cell": {"a": 3.079, "c": 143.503}, "sites": [["Si", "3a", 0, 0, 0], ["Si", "3a", 0, 0, 0.0351], ["Si", "3a", 0, 0, 0.0877], ["Si", "3a", 0, 0, 0.1404], ["Si", "3a", 0, 0, 0.193], ["Si", "3a", 0, 0, 0.2456], ["Si", "3a", 0, 0, 0.2983], ["Si", "3a", 0, 0, 0.3509], ["Si", "3a", 0, 0, 0.4035], ["Si", "3a", 0, 0, 0.4386], ["Si", "3a", 0, 0, 0.5088], ["Si", "3a", 0, 0, 0.5439], ["Si", "3a", 0, 0, 0.614], ["Si", "3a", 0, 0, 0.6491], ["Si", "3a", 0, 0, 0.7193], ["Si", "3a", 0, 0, 0.7895], ["Si", "3a", 0, 0, 0.8246], ["Si", "3a", 0, 0, 0.8947], ["Si", "3a", 0, 0, 0.9298], ["C", "3a", 0, 0, 0.0132], ["C", "3a", 0, 0, 0.0483], ["C", "3a", 0, 0, 0.1009], ["C", "3a", 0, 0, 0.1535], ["C", "3a", 0, 0, 0.2062], ["C", "3a", 0, 0, 0.2588], ["C", "3a", 0, 0, 0.3115], ["C", "3a", 0, 0, 0.3641], ["C", "3a", 0, 0, 0.4167], ["C", "3a", 0, 0, 0.4518], ["C", "3a", 0, 0, 0.5219], ["C", "3a", 0, 0, 0.557], ["C", "3a", 0, 0, 0.6272], ["C", "3a", 0, 0, 0.6623], ["C", "3a", 0, 0, 0.7325], ["C", "3a", 0, 0, 0.8026], ["C", "3a", 0, 0, 0.8377], ["C", "3a", 0, 0, 0.9079], ["C", "3a", 0, 0, 0.943]], "relaxed_in": "r²SCAN", "starting_structure": "a calculated one from the Materials Project", "slab": {"atoms": 228, "thickness_A": 16.0, "surface_cell": {"a": 3.08, "b": 47.87, "gamma": 91.8}}}, "ground_state": {"method": "r²SCAN", "program": "dft", "energy_above_hull_meV_per_atom": 0, "magnetic_order": "none"}, "notes_on_the_results": {"notes": ["The slab has no gap, because its faces have states of their own or charge passes between them. Moments or a larger reconstruction could open a gap and lower the energy.", "HSE06 was run on a mesh that is coarse for a slab with no gap, so its band edges are less sure."]}, "run_times": {"this_property": ["The learned potential PET-OMat, first guess at the structure, which DFT may not use (38 atoms): 11 s on 4 vCPUs (Intel Xeon).", "The learned potential PET-OMat, screening and relaxations of candidate slabs, 7 runs: from 7 s (at most 128 atoms) to 4.9 min (at most 200 atoms, 9 faces) on 16 vCPUs, summing to 12 min.", "r²SCAN single point, 31 runs: from 23 s (76 atoms, 49 k-points, cell with vacuum) to 21 min (228 atoms, 36 k-points, cell with vacuum) on 16 vCPUs, summing to 3.5 h.", "r²SCAN single point, 4 runs (38 atoms): from 32 s (49 k-points) to 1.7 min (70 k-points) on 4 vCPUs (Intel Xeon), summing to 4.3 min.", "r²SCAN relaxation in a fixed cell, 15 runs (cell with vacuum): from 2.0 min (152 atoms, 6 k-points, 9 steps) to 12 min (228 atoms, 12 k-points, 7 steps) on 16 vCPUs, summing to 99 min.", "HSE06 single point with band energies (38 atoms, 64 k-points, bands at 1 k-point): 45 s on 16 vCPUs (Intel Xeon).", "r²SCAN single point with band energies, 2 runs (38 atoms, bands at 1 k-point): 20 s (49 k-points) and 23 s (64 k-points) on 4 vCPUs (Intel Xeon).", "HSE06 single point, 4 runs (152 atoms, 7 k-points, cell with vacuum): 11 to 25 min each on 16 vCPUs, summing to 79 min.", "HSE06 single point (152 atoms, 7 k-points, cell with vacuum): 7.4 min on 32 vCPUs (AMD EPYC).", "Together these used 112 vCPU-hours.", "These runs were for 6 cuts of its faces together."]}}